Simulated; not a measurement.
{"formula": "FeAlF5", "space_group": "Immm", "property": "shifts of the vibrations at Γ with pressure", "method": {"name": "harmonic modes at Γ, from force constants by displacements in r²SCAN+U, in cells with 2% less and more volume, with the shape and atoms relaxed, in the same magnetic order", "program": "The DFT code, with our own scripts for the modes and their slopes", "known_error": "We haven't tested a magnet's slopes against measurement, but in 14 insulators without moments, half of 62 measured slopes, all under 10 cm⁻¹ per GPa, were met within 0.4."}, "notes": ["A Grüneisen parameter is −d ln ν/d ln V, and a slope is that times the frequency over the bulk modulus, both at zero pressure and 0 K.", "Under 50 cm⁻¹ neither a Grüneisen parameter nor a slope counts as a value, since a small error in the forces can change them much.", "In our tests, two codes' Grüneisen parameters differed by up to 0.15 for lines above 170 cm⁻¹, and mostly by up to 0.4 for those from 90 to 150, and none under 90 was compared. For a line near 90 cm⁻¹ that pressure softens fast, they were −5.9 and −4.4.", "Polar modes are taken at their transverse frequencies.", "The magnetic order lowers the symmetry, and so splits some lines. Their means are given.", "Wavevectors q are in the reciprocal axes of the conventional cell.", "The remaining notes are on the crystal's structure and ground state.", "In our tests on five chlorides and bromides, the gap in r²SCAN with a U was up to 1.5 eV too narrow. We have tested no fluoride, whose gap may be several eV too narrow.", "r²SCAN+U can choose the wrong magnetic order, or give one to a crystal that really has none."], "caution": "Some of these results are doubtful; see the notes after them.", "values": {"highest_mode_slope_cm-1_per_GPa": 11.0, "highest_mode_gruneisen_parameter": 1.7, "least_gruneisen_parameter_of_modes_from_50_cm-1": -0.03, "modes": [{"frequency_cm-1": 26, "symmetry": "B3g", "allowed_in": "Raman", "gruneisen_parameter": null, "slope_cm-1_per_GPa": null, "kinetic_energy_and_motion": "F 100%"}, {"frequency_cm-1": 137, "symmetry": "B3u", "allowed_in": "infrared", "gruneisen_parameter": 1.8, "slope_cm-1_per_GPa": 2.3, "kinetic_energy_and_motion": "Fe 57%, F 36%"}, {"frequency_cm-1": 175, "symmetry": "B2u", "allowed_in": "infrared", "gruneisen_parameter": 1.11, "slope_cm-1_per_GPa": 1.8, "kinetic_energy_and_motion": "Fe 58%, F 42%"}, {"frequency_cm-1": 202, "symmetry": "B2u", "allowed_in": "infrared", "gruneisen_parameter": 0.12, "slope_cm-1_per_GPa": 0.2, "kinetic_energy_and_motion": "F 97%"}, {"frequency_cm-1": 212, "symmetry": "B2g", "allowed_in": "Raman", "gruneisen_parameter": -0.03, "slope_cm-1_per_GPa": -0.1, "kinetic_energy_and_motion": "F 100%"}, {"frequency_cm-1": 235, "symmetry": "B1u", "allowed_in": "infrared", "gruneisen_parameter": 0.0, "slope_cm-1_per_GPa": 0.0, "kinetic_energy_and_motion": "F 99%"}, {"frequency_cm-1": 263, "symmetry": "B3u", "allowed_in": "infrared", "gruneisen_parameter": 1.68, "slope_cm-1_per_GPa": 4.0, "kinetic_energy_and_motion": "F 75%, Al 16%"}, {"frequency_cm-1": 269, "symmetry": "B1u", "allowed_in": "infrared", "gruneisen_parameter": 0.38, "slope_cm-1_per_GPa": 0.9, "kinetic_energy_and_motion": "F 57%, Fe 42%"}, {"frequency_cm-1": 279, "symmetry": "B1g", "allowed_in": "Raman", "gruneisen_parameter": 2.14, "slope_cm-1_per_GPa": 5.5, "kinetic_energy_and_motion": "F 100%"}, {"frequency_cm-1": 310, "symmetry": "B3g", "allowed_in": "Raman", "gruneisen_parameter": 0.29, "slope_cm-1_per_GPa": 0.8, "kinetic_energy_and_motion": "F 100%"}, {"frequency_cm-1": 347, "symmetry": "B3u", "allowed_in": "infrared", "gruneisen_parameter": 1.17, "slope_cm-1_per_GPa": 3.7, "kinetic_energy_and_motion": "F 62%, Al 35%"}, {"frequency_cm-1": 392, "symmetry": "B2u", "allowed_in": "infrared", "gruneisen_parameter": 0.51, "slope_cm-1_per_GPa": 1.8, "kinetic_energy_and_motion": "F 64%, Al 27%"}, {"frequency_cm-1": 436, "symmetry": "Ag", "allowed_in": "Raman", "gruneisen_parameter": 2.48, "slope_cm-1_per_GPa": 9.9, "kinetic_energy_and_motion": "F 100%; stretches Al–F"}, {"frequency_cm-1": 462, "symmetry": "B1u", "allowed_in": "infrared", "gruneisen_parameter": 0.66, "slope_cm-1_per_GPa": 2.8, "kinetic_energy_and_motion": "Al 55%, Fe 24%, F 21%"}, {"frequency_cm-1": 552, "symmetry": "B2u", "allowed_in": "infrared", "gruneisen_parameter": 1.81, "slope_cm-1_per_GPa": 9.2, "kinetic_energy_and_motion": "Al 56%, F 43%; stretches Al–F"}, {"frequency_cm-1": 612, "symmetry": "Ag", "allowed_in": "Raman", "gruneisen_parameter": 1.32, "slope_cm-1_per_GPa": 7.4, "kinetic_energy_and_motion": "F 100%; stretches Al–F"}, {"frequency_cm-1": 629, "symmetry": "B1u", "allowed_in": "infrared", "gruneisen_parameter": 1.61, "slope_cm-1_per_GPa": 9.2, "kinetic_energy_and_motion": "F 69%, Al 28%; stretches Al–F"}, {"frequency_cm-1": 709, "symmetry": "B3u", "allowed_in": "infrared", "gruneisen_parameter": 1.7, "slope_cm-1_per_GPa": 11.0, "kinetic_energy_and_motion": "F 73%, Al 27%; stretches Al–F"}], "bulk_modulus_GPa": 109, "percent_change_of_axes_for_1_percent_of_volume": {"a": 0.25, "b": 0.52, "c": 0.23}}, "structure": {"cell": {"a": 3.564, "b": 6.205, "c": 7.476}, "sites": [["Fe", "2a", 0, 0, 0], ["Al", "2c", 0.5, 0.5, 0], ["F", "2d", 0.5, 0, 0.5], ["F", "4h", 0, 0.2926, 0.5], ["F", "4i", 0, 0, 0.2605]], "relaxed_in": "r²SCAN+U (U = 2.5 eV on Fe)", "starting_structure": "a measured one from the Crystallography Open Database"}, "ground_state": {"method": "r²SCAN+U", "program": "dft", "energy_above_hull_meV_per_atom": 16, "magnetic_order": "antiferromagnetic"}, "notes_on_the_results": {"notes": ["The line at 26 cm⁻¹ would turn imaginary within the range of volume, so its slope holds only close to the relaxed crystal.", "Its harmonic spectrum, by frozen waves, has a mode of 39i cm⁻¹ at q = (1/2, 1/2, 0), so the crystal may distort at 0 K, and all of this is for the undistorted structure."]}, "run_times": {"this_property": ["r²SCAN+U relaxation in a fixed cell, 7 runs (14 atoms, 243 k-points, spin-polarised): from 11 s (1 step) to 21 s (4 steps) on 16 vCPUs (AMD EPYC), summing to 1.7 min.", "r²SCAN+U finite-difference Γ-point phonons with their ground state, 3 runs (14 atoms, 63 k-points, spin-polarised): 74 s to 3.0 min each on 16 vCPUs, summing to 6.9 min.", "Together these used 2.3 vCPU-hours."]}}